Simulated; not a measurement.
{"formula": "MnRh2IrO8", "space_group": "Cmmm", "property": "Bader charges", "method": {"name": "r²SCAN+U (U = 1.7 eV on Mn), with Bader's analysis of the density", "program": "our DFT code", "known_error": "In our tests on over 100 crystals, our DFT code's and VASP's mean charges of an element differed by 0.01 e in the median, and by about 0.3 e at most, in perchlorates, where our DFT code's match a calculation with all the electrons."}, "notes": ["Sites are numbered by element in the order of the structure's list, and are given only where an element's atoms differ by 0.05 e or more.", "A Bader charge is not an oxidation state: in a salt it's usually smaller, and in an alloy it also counts how the atoms share the space.", "Our own script averages the atoms' charges, and gives any maximum of the density on a bond between two like atoms of a non-metal or metalloid to those atoms.", "Electrons between the atoms, as in an electride, count as an atom's unless the density has a maximum there.", "The values leave out spin–orbit coupling.", "The remaining notes are on the crystal's structure and ground state.", "r²SCAN+U can choose the wrong magnetic order, or give one to a crystal that really has none."], "caution": "The crystal's structure or ground state is in some doubt; see the notes after the results.", "structure": {"cell": {"a": 6.317, "b": 6.342, "c": 6.104}, "sites": [["Mn", "2a", 0, 0, 0], ["Rh", "4l", 0, 0.5, 0.247], ["Ir", "2d", 0, 0, 0.5], ["O", "4g", 0.3004, 0, 0], ["O", "4h", 0.3023, 0, 0.5], ["O", "8n", 0, 0.1896, 0.2432]], "relaxed_in": "r²SCAN+U (U = 1.7 eV on Mn)", "starting_structure": "a calculated one from the Alexandria database"}, "values": {"mean_charges_e": {"Mn": 2.03, "Rh": 1.66, "Ir": 2.01, "O": -0.92}, "charges_of_unlike_sites_e": {"O1": -0.92, "O2": -0.89, "O3": -0.94}, "mean_basin_volumes_Å3": {"Mn": 6.8, "Rh": 10.8, "Ir": 11.5, "O": 10.3}}, "ground_state": {"method": "r²SCAN+U", "program": "our DFT code", "energy_above_hull_meV_per_atom": 20, "magnetic_order": "ferrimagnetic"}, "notes_on_the_results": {"notes": ["The remaining notes are on the crystal's structure and ground state.", "The crystal comes out as a metal with its U, which suits insulators: a U favours moments, and an order of charges or orbitals that would open a gap can be missed."]}, "run_times": {"this_property": ["Our DFT code, r²SCAN+U single point with Bader charges (12 atoms, 720 k-points, spin-polarised): 42 s on 16 vCPUs (AMD EPYC)."]}}